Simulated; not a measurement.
{"formula": "BaCa2Pt7B2", "space_group": "R-3m", "property": "Bader charges", "method": {"name": "r²SCAN, with Bader's analysis of the density", "program": "our DFT code", "known_error": "In our tests on over 100 crystals, our DFT code's and VASP's mean charges of an element differed by 0.01 e in the median, and by about 0.3 e at most, in perchlorates, where our DFT code's match a calculation with all the electrons."}, "notes": ["Sites are numbered by element in the order of the structure's list, and are given only where an element's atoms differ by 0.05 e or more.", "A Bader charge is not an oxidation state: in a salt it's usually smaller, and in an alloy it also counts how the atoms share the space.", "Our own script averages the atoms' charges, and gives any maximum of the density on a bond between two like atoms of a non-metal or metalloid to those atoms.", "Electrons between the atoms, as in an electride, count as an atom's unless the density has a maximum there.", "The values leave out spin–orbit coupling."], "structure": {"cell": {"a": 5.604, "c": 22.762}, "sites": [["Ba", "3a", 0, 0, 0], ["Ca", "6c", 0, 0, 0.1468], ["Pt", "3b", 0, 0, 0.5], ["Pt", "18h", 0.1653, 0.8347, 0.4], ["B", "6c", 0, 0, 0.3306]], "relaxed_in": "r²SCAN", "starting_structure": "a calculated one from the Open Quantum Materials Database"}, "values": {"mean_charges_e": {"Ba": 1.26, "Ca": 1.43, "Pt": -0.67, "B": 0.28}, "charges_of_unlike_sites_e": {"Pt1": -0.8, "Pt2": -0.65}, "mean_basin_volumes_Å3": {"Ba": 20.0, "Ca": 13.6, "Pt": 20.9, "B": 6.6}}, "ground_state": {"method": "r²SCAN", "program": "our DFT code", "energy_above_hull_meV_per_atom": 72, "magnetic_order": "none"}, "run_times": {"this_property": ["Our DFT code, r²SCAN single point with Bader charges (12 atoms, 500 k-points): 54 s on 4 vCPUs (Intel Xeon)."]}}